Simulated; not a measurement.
{"formula": "CeNi2", "space_group": "Fd-3m", "property": "plasma frequency and Fermi velocity", "method": {"name": "r²SCAN", "program": "The DFT code and BoltzTraP2 26.3.1", "known_error": "In our tests on 28 metals, its plasma frequencies missed the measured ones by 13% in the median and were mostly too high, most of all in the magnets Fe and FeSn, at 1.7 and 2.6 times the measured."}, "notes": ["BoltzTraP2 interpolated the bands from 84 irreducible k-points. The sums over the Fermi surface are at 300 K, without spin–orbit coupling. The plasma frequency is Drude's, unscreened. All electrons are taken to have one mean free path λ, which isn't calculated. Correlations that make electrons heavier are left out.", "Where Ce's 4f states lie at the Fermi level, their correlation can make the real velocity and plasma frequency far lower.", "The remaining notes are on the crystal's structure and ground state.", "r²SCAN leaves the 4f electron of trivalent Ce at the Fermi level, which can make an insulator a metal. A partly filled 4f shell has several states in r²SCAN, and a calculation can end in one that is up to 0.1 eV per atom above the lowest."], "structure": {"origin_choice": 2, "cell": {"a": 7.122}, "sites": [["Ce", "8a", 0.125, 0.125, 0.125], ["Ni", "16d", 0.5, 0.5, 0.5]], "relaxed_in": "r²SCAN", "starting_structure": "a measured one from the Crystallography Open Database"}, "values": {"plasma_frequency_eV": 2.92, "rms_fermi_velocity_1e5_m_per_s": 1.86, "resistivity_times_mean_free_path_1e-16_ohm_m2": 11.4}, "ground_state": {"method": "r²SCAN", "program": "dft", "energy_above_hull_meV_per_atom": 35, "magnetic_order": "none"}, "notes_on_the_results": {"notes": ["On their own k-mesh, these sums have 1.42 states per eV and atom at the Fermi level."]}, "run_times": {"this_property": ["r²SCAN single point with band energies, 3 runs (6 atoms, 8×8×8 k-mesh): from 12 s (bands at 35 k-points) to 25 s (bands at 320 k-points) on 4 vCPUs (AMD EPYC), summing to 51 s.", "BoltzTraP2, band interpolation and Boltzmann transport, 2 runs (6 atoms, 11 bands): 8 s (35 irreducible k-points) and 8 s (84 irreducible k-points) on 4 vCPUs (AMD EPYC).", "Together these used 4.5 vCPU-minutes."]}}